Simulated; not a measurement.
{"series": "Ions by the loss of Cp from MCpMe3, in the gas", "what_changes": "the central atom, M", "about": "These values are gathered from the members' own records, and the series may have further members that aren't given here. A pair of members is compared in the methods that have both. The methods disagree on it if two put it in opposite orders, each by more than any stated margin, and it's otherwise too close to tell if one is within that margin. Signs are counted likewise. A percentage is null where the mean size is within the margin. Agreement between methods doesn't show that they're right.", "quantities": [{"quantity": "the threshold at 0 K of dissociative attachment, with the electron on what is lost, in eV", "methods_and_checks": ["A threshold is the least energy that an electron has to bring for the parts at rest, with no barrier or resonance calculated, and a negative one means that the step gives out energy. Single points in PySCF, in a triple-zeta basis with diffuse functions (quadruple zeta for CCSD(T)), on ωB97X-D3(BJ) structures, with a shared spin–orbit shift and, unless the value is vertical, zero-point energy. A member may never have been made. Each ion has the lowest form that any start reached. Other isomers weren't searched for, and may lie lower. Thresholds of attachment aren't checked against measurements."], "members": [{"member": "e⁻ + TiCpMe3 → TiMe3 + Cp⁻", "ωB97M-V": 1.87, "PBE0-D3(BJ)": 1.92, "r²SCAN-D4": 2.04, "B2GP-PLYP-D3(BJ)": 2.19}, {"member": "e⁻ + ZrCpMe3 → ZrMe3 + Cp⁻", "ωB97M-V": 2.72, "PBE0-D3(BJ)": 2.6, "r²SCAN-D4": 2.51, "B2GP-PLYP-D3(BJ)": 2.81}, {"member": "e⁻ + HfCpMe3 → HfMe3 + Cp⁻", "ωB97M-V": 3.01, "PBE0-D3(BJ)": 2.84, "r²SCAN-D4": 2.79, "B2GP-PLYP-D3(BJ)": 3.05}, {"member": "e⁻ + PtCpMe3 → PtMe3 + Cp⁻", "ωB97M-V": 1.46, "PBE0-D3(BJ)": 1.41, "r²SCAN-D4": 1.31, "B2GP-PLYP-D3(BJ)": 1.64}, {"member": "e⁻ + SiCpMe3 → SiMe3 + Cp⁻", "ωB97M-V": 1.52, "PBE0-D3(BJ)": 1.36, "r²SCAN-D4": 1.27, "B2GP-PLYP-D3(BJ)": 1.42, "CCSD(T)": 1.49}, {"member": "e⁻ + GeCpMe3 → GeMe3 + Cp⁻", "ωB97M-V": 0.98, "PBE0-D3(BJ)": 0.97, "r²SCAN-D4": 0.88, "B2GP-PLYP-D3(BJ)": 1.04}, {"member": "e⁻ + SnCpMe3 → SnMe3 + Cp⁻", "ωB97M-V": 0.66, "PBE0-D3(BJ)": 0.66, "r²SCAN-D4": 0.57, "B2GP-PLYP-D3(BJ)": 0.73}], "agreement": {"margin": 0.05, "all methods": {"on_each_member's_sign": {"agree": 7, "disagree": 0}, "on_each_pair's_order": {"agree": 20, "disagree": 1}}, "PBE0-D3(BJ) against ωB97M-V": {"on_each_member's_sign": {"agree": 7, "disagree": 0}, "on_each_pair's_order": {"agree": 20, "disagree": 0, "too_close_to_tell": 1}, "mean_difference": -0.0657, "mean_absolute_difference_as_percent_of_the_mean_size": 4.6, "mean_absolute_difference_in_changes_between_members_as_percent_of_their_mean_size": 10.0}, "r²SCAN-D4 against ωB97M-V": {"on_each_member's_sign": {"agree": 7, "disagree": 0}, "on_each_pair's_order": {"agree": 20, "disagree": 0, "too_close_to_tell": 1}, "mean_difference": -0.121, "mean_absolute_difference_as_percent_of_the_mean_size": 9.7, "mean_absolute_difference_in_changes_between_members_as_percent_of_their_mean_size": 14.9}, "B2GP-PLYP-D3(BJ) against ωB97M-V": {"on_each_member's_sign": {"agree": 7, "disagree": 0}, "on_each_pair's_order": {"agree": 20, "disagree": 1}, "mean_difference": 0.0943, "mean_absolute_difference_as_percent_of_the_mean_size": 7.0, "mean_absolute_difference_in_changes_between_members_as_percent_of_their_mean_size": 14.4}}}, {"quantity": "the threshold at 0 K of dissociative ionisation, in eV", "methods_and_checks": ["A threshold is the least energy that an electron has to bring for the parts at rest, with no barrier or resonance calculated, and a negative one means that the step gives out energy. Single points in PySCF, in a triple-zeta basis with diffuse functions (quadruple zeta for CCSD(T)), on ωB97X-D3(BJ) structures, with a shared spin–orbit shift and, unless the value is vertical, zero-point energy. A member may never have been made. Each ion has the lowest form that any start reached. Other isomers weren't searched for, and may lie lower. The check that follows covers only the members that are marked as within it. On 16 measured thresholds of dissociative ionisation (of halomethanes, three hydrides and three carbonyls), ωB97M-V is off by a mean of 0.25 eV (2.1%), which passes the limit of 3% that was set beforehand, as do its trends."], "members": [{"member": "e⁻ + TiCpMe3 → TiMe3⁺ + Cp + 2 e⁻", "ωB97M-V": 10.65, "PBE0-D3(BJ)": 10.56, "r²SCAN-D4": 10.49, "B2GP-PLYP-D3(BJ)": 10.89}, {"member": "e⁻ + ZrCpMe3 → ZrMe3⁺ + Cp + 2 e⁻", "ωB97M-V": 10.78, "PBE0-D3(BJ)": 10.6, "r²SCAN-D4": 10.47, "B2GP-PLYP-D3(BJ)": 10.92}, {"member": "e⁻ + HfCpMe3 → HfMe3⁺ + Cp + 2 e⁻", "ωB97M-V": 10.98, "PBE0-D3(BJ)": 10.75, "r²SCAN-D4": 10.67, "B2GP-PLYP-D3(BJ)": 11.07}, {"member": "e⁻ + PtCpMe3 → PtMe3⁺ + Cp + 2 e⁻", "ωB97M-V": 9.83, "PBE0-D3(BJ)": 9.65, "r²SCAN-D4": 9.51, "B2GP-PLYP-D3(BJ)": 9.89}, {"member": "e⁻ + SiCpMe3 → SiMe3⁺ + Cp + 2 e⁻", "ωB97M-V": 9.35, "PBE0-D3(BJ)": 9.33, "r²SCAN-D4": 9.26, "B2GP-PLYP-D3(BJ)": 9.42, "CCSD(T)": 9.56}, {"member": "e⁻ + GeCpMe3 → GeMe3⁺ + Cp + 2 e⁻", "ωB97M-V": 8.99, "PBE0-D3(BJ)": 8.97, "r²SCAN-D4": 8.93, "B2GP-PLYP-D3(BJ)": 9.13}, {"member": "e⁻ + SnCpMe3 → SnMe3⁺ + Cp + 2 e⁻", "ωB97M-V": 8.74, "PBE0-D3(BJ)": 8.69, "r²SCAN-D4": 8.66, "B2GP-PLYP-D3(BJ)": 8.85}], "agreement": {"margin": 0.05, "all methods": {"on_each_member's_sign": {"agree": 7, "disagree": 0}, "on_each_pair's_order": {"agree": 20, "disagree": 0, "too_close_to_tell": 1}}, "PBE0-D3(BJ) against ωB97M-V": {"on_each_member's_sign": {"agree": 7, "disagree": 0}, "on_each_pair's_order": {"agree": 20, "disagree": 0, "too_close_to_tell": 1}, "mean_difference": -0.11, "mean_absolute_difference_as_percent_of_the_mean_size": 1.1, "mean_absolute_difference_in_changes_between_members_as_percent_of_their_mean_size": 9.3}, "r²SCAN-D4 against ωB97M-V": {"on_each_member's_sign": {"agree": 7, "disagree": 0}, "on_each_pair's_order": {"agree": 20, "disagree": 0, "too_close_to_tell": 1}, "mean_difference": -0.19, "mean_absolute_difference_as_percent_of_the_mean_size": 1.9, "mean_absolute_difference_in_changes_between_members_as_percent_of_their_mean_size": 12.6}, "B2GP-PLYP-D3(BJ) against ωB97M-V": {"on_each_member's_sign": {"agree": 7, "disagree": 0}, "on_each_pair's_order": {"agree": 20, "disagree": 0, "too_close_to_tell": 1}, "mean_difference": 0.121, "mean_absolute_difference_as_percent_of_the_mean_size": 1.2, "mean_absolute_difference_in_changes_between_members_as_percent_of_their_mean_size": 6.3}}}, {"quantity": "the threshold at 0 K of dissociative attachment, with the electron on what remains, in eV", "methods_and_checks": ["A threshold is the least energy that an electron has to bring for the parts at rest, with no barrier or resonance calculated, and a negative one means that the step gives out energy. Single points in PySCF, in a triple-zeta basis with diffuse functions (quadruple zeta for CCSD(T)), on ωB97X-D3(BJ) structures, with a shared spin–orbit shift and, unless the value is vertical, zero-point energy. A member may never have been made. Each ion has the lowest form that any start reached. Other isomers weren't searched for, and may lie lower. Thresholds of attachment aren't checked against measurements."], "members": [{"member": "e⁻ + TiCpMe3 → TiMe3⁻ + Cp", "note": "The singlet of TiMe3⁻ lies too close to its triplet to be sure of its spin.", "ωB97M-V": 3.13, "PBE0-D3(BJ)": 3.18, "r²SCAN-D4": 3.34, "B2GP-PLYP-D3(BJ)": 3.58}, {"member": "e⁻ + ZrCpMe3 → ZrMe3⁻ + Cp", "ωB97M-V": 4.05, "PBE0-D3(BJ)": 3.96, "r²SCAN-D4": 3.85, "B2GP-PLYP-D3(BJ)": 4.1}, {"member": "e⁻ + HfCpMe3 → HfMe3⁻ + Cp", "ωB97M-V": 4.38, "PBE0-D3(BJ)": 4.19, "r²SCAN-D4": 4.13, "B2GP-PLYP-D3(BJ)": 4.36}, {"member": "e⁻ + PtCpMe3 → PtMe3⁻ + Cp", "ωB97M-V": 1.25, "PBE0-D3(BJ)": 1.29, "r²SCAN-D4": 1.25, "B2GP-PLYP-D3(BJ)": 1.51}, {"member": "e⁻ + SiCpMe3 → SiMe3⁻ + Cp", "ωB97M-V": 2.38, "PBE0-D3(BJ)": 2.38, "r²SCAN-D4": 2.28, "B2GP-PLYP-D3(BJ)": 2.48, "CCSD(T)": 2.39}, {"member": "e⁻ + GeCpMe3 → GeMe3⁻ + Cp", "ωB97M-V": 1.54, "PBE0-D3(BJ)": 1.6, "r²SCAN-D4": 1.44, "B2GP-PLYP-D3(BJ)": 1.72}, {"member": "e⁻ + SnCpMe3 → SnMe3⁻ + Cp", "ωB97M-V": 0.88, "PBE0-D3(BJ)": 0.92, "r²SCAN-D4": 0.74, "B2GP-PLYP-D3(BJ)": 1.0}], "agreement": {"margin": 0.05, "all methods": {"on_each_member's_sign": {"agree": 7, "disagree": 0}, "on_each_pair's_order": {"agree": 21, "disagree": 0}}, "PBE0-D3(BJ) against ωB97M-V": {"on_each_member's_sign": {"agree": 7, "disagree": 0}, "on_each_pair's_order": {"agree": 21, "disagree": 0}, "mean_difference": -0.0129, "mean_absolute_difference_as_percent_of_the_mean_size": 2.7, "mean_absolute_difference_in_changes_between_members_as_percent_of_their_mean_size": 6.0}, "r²SCAN-D4 against ωB97M-V": {"on_each_member's_sign": {"agree": 7, "disagree": 0}, "on_each_pair's_order": {"agree": 21, "disagree": 0}, "mean_difference": -0.0829, "mean_absolute_difference_as_percent_of_the_mean_size": 5.7, "mean_absolute_difference_in_changes_between_members_as_percent_of_their_mean_size": 10.3}, "B2GP-PLYP-D3(BJ) against ωB97M-V": {"on_each_member's_sign": {"agree": 7, "disagree": 0}, "on_each_pair's_order": {"agree": 21, "disagree": 0}, "mean_difference": 0.163, "mean_absolute_difference_as_percent_of_the_mean_size": 6.7, "mean_absolute_difference_in_changes_between_members_as_percent_of_their_mean_size": 10.8}}}]}